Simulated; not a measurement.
{"formula": "Ca3InP3", "space_group": "Pnma", "property": "point defect", "of": {"defect": "La on Ca's site", "site": ["Ca", "4c", 0.0665, 0.25, 0.1016]}, "method": {"name": "HSE06 supercell at one k-point, with the atoms held where r²SCAN left them after a search in PBEsol, and corrected for its size", "program": "VASP 6.6.1, with our DFT code for the band gap and the permittivities, and pydefect 0.10.1 for the correction"}, "notes": ["Only the nearest neighbours are listed, so longer bonds may be left out.", "A shallow level's depth isn't the hybrid's own, since the model takes its mass and permittivity from the study in r²SCAN.", "The remaining notes are on the crystal's structure and ground state.", "The gap in r²SCAN is typically 20 to 30% too narrow, by our tests."], "caution": "Some of these results are doubtful; see the notes after them.", "values": {"host_band_gap_eV": 1.68, "stable_charges": [1, 0], "transition_levels": [{"charges": "+1/0", "above_valence_band_eV": 1.66, "below_conduction_band_eV": 0.01, "kind": "shallow donor"}]}, "structure": {"cell": {"a": 12.064, "b": 4.145, "c": 13.512}, "sites": [["Ca", "4c", 0.0665, 0.25, 0.1016], ["Ca", "4c", 0.2698, 0.25, 0.2896], ["Ca", "4c", 0.3471, 0.25, 0.0053], ["In", "4c", 0.0508, 0.25, 0.7], ["P", "4c", 0.0511, 0.25, 0.367], ["P", "4c", 0.1028, 0.25, 0.8865], ["P", "4c", 0.2526, 0.25, 0.6287]], "relaxed_in": "r²SCAN", "starting_structure": "a calculated one from the Materials Project"}, "ground_state": {"method": "r²SCAN", "program": "our DFT code", "energy_above_hull_meV_per_atom": 0, "magnetic_order": "none"}, "notes_on_the_results": {"notes": ["Charges from +1 to −3 were calculated, in a supercell of 84 atoms whose images lie 12.1 Å apart. There, at one mean-value k-point, away from Γ, VASP relaxed 22 defect structures with PBEsol, and then, with r²SCAN, the best at each charge that the defect held. A relaxation stops, often at its first step in the second functional, once it is predicted to gain under 4 meV more in the first or 8 meV in the second, and that gain is counted. One that runs out of steps may have up to 50 meV left. The size correction (after Kumagai and Oba) uses a static permittivity of 16 to 22 by axis. Of three sites it is on the one that is lowest at a charge of +1, by 0.05 and 0.24 eV in PBEsol. Its other charges were started only there, and on another site its levels may differ.", "VASP then ran HSE06 on three of the defect's structures and on the perfect cell, with the atoms held. Those are the states that were stable in r²SCAN or might become so, with any other spin that lay lowest in PBEsol but that neither of the two could hold, and the hybrid hasn't tested any other charge. The valence-band top is the perfect cell's highest level, moved by r²SCAN's step from its k-point to the true top, and the gap of 1.7 eV is HSE06's by our DFT code.", "As the Fermi level rises through the gap, the defect's charge goes from +1 to 0. (+1/0) is shallow: no deeper state of its electron was found, and a hydrogen-like model with a calculated band mass of 0.35 free-electron masses binds it by roughly 0.015 eV. No negative state was found to be stable in the gap (though the crossing (+1/−1) lies only 0.07 eV inside the conduction band).", "Counting from the valence-band top, the study from r²SCAN's energies, in the same gap, has (+1/0) shallow, about 0.015 eV from the conduction-band bottom by a hydrogen-like model.", "At a charge of +1, it has 6 P at 2.93 to 3.48 Å and 1 Ca at 3.58 Å, where Ca had 6 P at 2.91 to 3.59 Å and 1 Ca at 3.53 Å.", "Where La has a partly filled d or f shell, its levels are less sure, since its structures and spins come from semilocal functionals, and a hybrid too can misplace such a shell. At a charge of −1 the extra electrons spread widely from each of the search's usual starting structures that settled in PBEsol, whose conduction band lies too low. So four distorted starting structures were relaxed again at a k-point where that band lies 0.23 eV higher. The lowest structure that kept those electrons localised was relaxed in r²SCAN at the usual k-point, and kept them there too."], "on_the_method": {"known_error": "Twenty donors' levels were 0.13 eV from measured ones on average, but the eight deeper than 0.1 eV were 0.3 off and the worst 1.2."}}, "run_times": {"this_property": ["Our DFT code, r²SCAN single point (28 atoms, 20 k-points): 23 s on 4 vCPUs (Intel Xeon 6975P-C).", "Our DFT code, HSE06 single point with band energies (28 atoms, 12 k-points, bands at 1 k-point): 2.0 min on 32 vCPUs (Intel Xeon).", "Our DFT code, r²SCAN single point with band energies (28 atoms, 32 k-points, bands at 4 k-points): 13 s on 16 vCPUs (Intel Xeon).", "Our DFT code, r²SCAN DFPT Γ-point phonons, permittivity and Born charges with their ground state (28 atoms, 40 k-points, 176-point k-mesh for the density and further k-points of its own for the field's response): 7.5 min on 16 vCPUs (AMD EPYC).", "pydefect, finite-size charge corrections, 30 runs: 2 to 4 s each on 4 vCPUs (AMD EPYC), summing to 77 s.", "Its runs, timed or not, include those on the perfect crystal, and the semilocal search for the defect's structures."]}}